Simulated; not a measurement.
{"formula": "SrBiO3", "space_group": "R-3", "property": "Bader charges", "method": {"name": "r²SCAN, with Bader's analysis of the density", "program": "our DFT code", "known_error": "In our tests on over 100 crystals, our DFT code's and VASP's mean charges of an element differed by 0.01 e in the median, and by about 0.3 e at most, in perchlorates, where our DFT code's match a calculation with all the electrons."}, "notes": ["A Bader charge is not an oxidation state: in a salt it's usually smaller, and in an alloy it also counts how the atoms share the space.", "Our own script averages the atoms' charges, and gives any maximum of the density on a bond between two like atoms of a non-metal or metalloid to those atoms.", "Electrons between the atoms, as in an electride, count as an atom's unless the density has a maximum there.", "The values leave out spin–orbit coupling."], "caution": "The crystal's structure or ground state is in some doubt; see the notes after the results.", "structure": {"cell": {"a": 6.039, "c": 15.796}, "sites": [["Sr", "6c", 0, 0, 0.1332], ["Bi", "6c", 0, 0, 0.35], ["O", "18f", 0.0301, 0.3002, 0.2584]], "relaxed_in": "r²SCAN", "starting_structure": "a calculated one from the Open Quantum Materials Database"}, "values": {"mean_charges_e": {"Sr": 1.62, "Bi": 2.16, "O": -1.26}, "mean_basin_volumes_Å3": {"Sr": 17.7, "Bi": 16.6, "O": 16.3}}, "ground_state": {"method": "r²SCAN", "program": "our DFT code", "energy_above_hull_meV_per_atom": 93, "magnetic_order": "none"}, "notes_on_the_results": {"notes": ["The remaining notes are on the crystal's structure and ground state.", "The crystal lies 93 meV per atom above another structure of this formula, a measured one (COD 1008815) in space group P2_1/c.", "The ground state's bands, in r²SCAN, touch or overlap only slightly, and that functional can close a real gap."]}, "run_times": {"this_property": ["Our DFT code, r²SCAN single point with Bader charges (10 atoms, 8×8×8 k-mesh): 19 s on 4 vCPUs (AMD EPYC)."]}}